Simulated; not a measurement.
{"material": "amorphous SiO₂/largely crystalline HfO₂ with an oxide layer of 75% V and 25% Ta", "family": "dipole layers between amorphous silica and largely crystalline hafnia", "design": {"dopant": "Ta", "codopant": "V", "share": 75}, "added_cations_1e14_per_cm2": {"Ta": 1.81, "V": 5.44}, "method": "Learned potentials made this structure. NEP89 quenched the two films, and PET-MAD relaxed them, and then, with every mass set to 25 u, melted the middle of the stack at 5000 K, held it at 3200 K for 4.5 ps, cooled it to 1400 K in 9 ps and then to 100 K, and relaxed it. r²SCAN at 500 eV (PAW, Γ point, dipole correction) then relaxed it for up to 12 steps, towards 0.12 eV/Å. Atoms tagged 0 stayed where the potentials put them, and those tagged 2 moved as one body. The undoped stacks' and crystalline oxides' values were calculated beforehand in the DFT code, with the same PAW files. A threshold shift is the vacuum step of a blank, which is the same stack with a layer of HfO₂, less this stack's.", "check_against_measurements": "This method missed its check: for six elements, differences between mean shifts were 0.32 V off, where 0.25 was allowed and predicting no change gives 0.44. That supports a large change's direction, and not its size. The other quantities are unchecked. No measured shift was compared for V.", "limits": "There is no silicon channel, gate metal or fixed charge, and the layer was put at the interface by hand. The potentials have no explicit long-range electrostatics. PET-MAD's energies favour large dipoles more than r²SCAN's do, so it probably exaggerates differences between layers. The slab's free faces can set its gap. The melt's height is fixed by an assumed volume for each oxide, which the added thickness mostly repeats.", "note": "This is one small glass. Its step scatters from glass to glass by 0.6 to 1.2 V, depending on the layer, so only the mean of many is a prediction. A state's shares are as the DFT code divides it among the atoms, and another division would give other shares.", "zero_of_the_shifts": "The blank only adds HfO₂ to HfO₂, which should shift nothing, yet its vacuum step lies 0.26 ± 0.05 V from that of the stack with no layer, for an unknown cause. So the zero of these shifts is unsure by about that much, and those from the blank were mostly more negative than the measured ones.", "threshold_shift_of_all_cells_V": {"mean": -0.383, "standard_error": 0.068, "cells": 124, "mean_from_the_stack_with_no_layer": -0.123}, "r2SCAN": {"vacuum_step_hafnia_less_silica_eV": -0.997, "slab_gap_eV": 2.157, "highest_filled_state_shares": {"Si": 0.0, "O": 0.95, "Hf": 0.05, "Ta": 0.0, "V": 0.0}, "lowest_empty_state_shares": {"Si": 0.01, "O": 0.24, "Hf": 0.01, "Ta": 0.02, "V": 0.72}, "threshold_shift_V": -0.27, "largest_force_left_eV_per_angstrom": 0.117, "dopants": {"Ta": {"effective_coordination_number": 4.65, "oxygen_bond_angstrom": 1.91, "share_of_its_oxygens_on_Si": 0.11, "share_of_its_oxygens_on_Hf": 0.44}, "V": {"effective_coordination_number": 3.58, "oxygen_bond_angstrom": 1.716, "share_of_its_oxygens_on_Si": 0.23, "share_of_its_oxygens_on_Hf": 0.32}}, "Si_O_Si_bridges": 45, "oxygens_on_one_Si": 6, "O_O_bonds": 0}, "structure_from_the_learned_potentials": {"cell_angstrom": [10.5, 10.5, 30.0], "elements": "Si O Si O O O O O O Si O O Si O O O Si O O O Si O O O Si O O O O O Si O Si Si Si Si Si Si O O O O O Si Si O O O Si O O Si O Si Si O O Si O Si O O O O Si O O O O O Si O O O O Hf O O O O Hf O O Hf O Hf Hf O O O O O Hf O Hf O Hf O Hf Hf Hf O Hf O Hf O Hf O Hf O O Hf O O Hf O Hf O O O O O O Hf Hf Hf Hf O O O O Hf O O O O O O O O O Hf O O Ta O V O O O O V O Ta O O O V O O V O O O O O V V O O O O", "tags": "1101011001111011100000001111101011110001110010010010100110011011100100011222211212221212111121121112121222112221121122111211122112222222111122121111111111111111111111111111", "positions_angstrom": [[7.907, 1.389, 14.558], [5.432, 7.342, 15.367], [9.562, 9.841, 6.528], [0.745, 0.89, 11.937], [8.583, 8.67, 5.92], [10.157, 10.363, 16.866], [0.485, 9.842, 14.205], [3.155, 3.699, 8.083], [9.185, 4.072, 5.823], [2.617, 6.889, 10.699], [1.854, 0.096, 9.812], [10.464, 8.692, 12.001], [7.668, 7.604, 9.703], [2.905, 9.26, 7.816], [4.416, 0.2, 9.827], [5.34, 2.901, 9.79], [3.145, 9.729, 9.364], [1.441, 1.63, 7.519], [7.373, 2.01, 6.003], [2.531, 6.176, 7.533], [7.741, 3.559, 6.454], [5.068, 5.57, 7.813], [2.299, 7.861, 5.592], [6.284, 1.317, 8.274], [0.861, 9.895, 12.612], [1.238, 2.699, 9.802], [9.26, 7.876, 9.856], [2.114, 3.008, 15.548], [7.238, 8.248, 13.759], [8.574, 0.166, 7.545], [6.363, 7.923, 12.433], [7.752, 3.458, 8.11], [3.353, 8.325, 13.036], [6.819, 2.57, 9.117], [4.665, 1.632, 10.666], [7.251, 2.396, 11.819], [7.122, 0.737, 7.018], [2.515, 6.272, 5.915], [0.587, 4.054, 7.538], [2.446, 9.545, 12.494], [5.771, 1.659, 11.889], [3.358, 5.667, 9.924], [2.121, 0.061, 5.615], [1.067, 1.28, 5.95], [7.641, 5.574, 11.578], [4.037, 5.784, 5.438], [10.129, 0.573, 5.615], [3.204, 8.29, 10.115], [3.575, 5.255, 8.367], [0.416, 9.106, 7.04], [7.439, 4.017, 11.94], [7.108, 8.424, 6.619], [9.412, 1.442, 19.144], [5.492, 5.781, 6.252], [1.964, 9.177, 6.49], [6.903, 8.405, 10.941], [4.908, 8.595, 12.721], [1.657, 3.068, 8.255], [7.347, 8.009, 8.178], [1.722, 1.436, 10.726], [7.41, 6.002, 10.0], [6.373, 9.893, 6.459], [1.004, 6.719, 10.608], [3.188, 1.941, 11.256], [10.105, 7.358, 11.134], [0.985, 2.749, 5.241], [1.237, 5.369, 5.367], [7.809, 2.11, 10.321], [6.233, 7.219, 5.986], [6.572, 4.59, 5.926], [0.334, 4.105, 5.938], [9.139, 6.244, 11.901], [7.614, 9.513, 20.766], [2.42, 8.246, 22.939], [0.656, 3.313, 24.754], [4.168, 7.133, 23.226], [5.914, 5.726, 22.74], [0.684, 1.616, 21.093], [2.271, 0.343, 16.354], [7.673, 0.506, 24.691], [5.931, 0.158, 20.64], [4.164, 3.317, 24.752], [0.663, 0.504, 24.697], [4.162, 1.882, 23.227], [7.641, 4.381, 20.94], [0.668, 7.13, 23.232], [9.427, 5.548, 20.559], [7.66, 3.316, 24.75], [7.751, 6.896, 20.894], [0.094, 6.319, 18.892], [0.664, 9.643, 20.906], [4.157, 9.611, 20.907], [9.411, 4.466, 24.327], [0.576, 2.285, 17.45], [5.879, 5.479, 20.563], [2.407, 0.47, 22.742], [9.346, 0.042, 20.654], [9.448, 3.971, 19.288], [7.638, 2.914, 19.543], [2.41, 4.465, 24.327], [2.429, 0.294, 20.636], [5.912, 2.997, 22.932], [0.78, 8.214, 19.437], [4.161, 5.757, 24.693], [0.658, 1.879, 23.225], [4.175, 8.565, 24.754], [7.474, 8.067, 19.103], [0.681, 6.97, 21.126], [5.913, 4.467, 24.321], [7.668, 8.566, 24.752], [5.919, 8.25, 22.93], [4.163, 8.201, 19.408], [7.514, 8.38, 16.753], [9.411, 5.726, 22.746], [2.389, 5.522, 20.648], [10.378, 5.099, 16.602], [9.421, 9.718, 24.323], [9.422, 8.247, 22.939], [4.012, 4.33, 20.562], [0.762, 4.359, 20.913], [5.966, 4.04, 19.071], [0.673, 8.562, 24.759], [5.989, 1.558, 19.193], [4.363, 2.73, 19.276], [0.62, 2.842, 19.498], [7.664, 1.882, 23.221], [5.921, 9.715, 24.322], [8.184, 6.089, 18.374], [5.857, 9.327, 19.025], [5.916, 0.473, 22.74], [7.659, 5.758, 24.699], [7.668, 7.133, 23.226], [4.165, 0.506, 24.695], [2.41, 2.994, 22.942], [9.417, 0.472, 22.736], [2.405, 5.721, 22.744], [2.468, 1.787, 19.15], [4.192, 1.636, 21.045], [4.116, 6.866, 21.101], [5.738, 6.84, 19.118], [0.662, 5.754, 24.704], [2.42, 9.715, 24.327], [7.698, 1.561, 21.11], [9.41, 3.0, 22.934], [1.361, 5.821, 17.494], [3.934, 8.31, 17.293], [3.882, 7.407, 15.932], [7.846, 10.305, 14.857], [1.986, 4.322, 18.541], [9.407, 8.905, 19.162], [8.151, 3.132, 17.456], [5.014, 1.294, 15.729], [2.959, 6.928, 12.299], [0.983, 9.543, 16.003], [2.948, 8.29, 14.645], [8.116, 1.733, 13.001], [4.13, 2.186, 17.15], [9.06, 1.473, 17.157], [9.17, 1.919, 15.424], [7.786, 5.292, 15.872], [8.62, 4.924, 17.148], [2.402, 9.418, 19.116], [6.428, 6.303, 12.377], [7.758, 0.612, 17.36], [2.523, 6.827, 19.05], [6.502, 2.026, 15.125], [6.821, 8.947, 15.37], [2.194, 2.093, 16.818], [4.034, 1.382, 14.512], [5.47, 10.078, 15.803], [2.932, 5.959, 16.323], [1.042, 7.905, 16.999]]}, "structure_after_r2SCAN": {"cell_angstrom": [10.5, 10.5, 30.0], "elements": "Si O Si O O O O O O Si O O Si O O O Si O O O Si O O O Si O O O O O Si O Si Si Si Si Si Si O O O O O Si Si O O O Si O O Si O Si Si O O Si O Si O O O O Si O O O O O Si O O O O Hf O O O O Hf O O Hf O Hf Hf O O O O O Hf O Hf O Hf O Hf Hf Hf O Hf O Hf O Hf O Hf O O Hf O O Hf O Hf O O O O O O Hf Hf Hf Hf O O O O Hf O O O O O O O O O Hf O O Ta O V O O O O V O Ta O O O V O O V O O O O O V V O O O O", "tags": "1101011001111011100000001111101011110001110010010010100110011011100100011222211212221212111121121112121222112221121122111211122112222222111122121111111111111111111111111111", "positions_angstrom": [[8.354, 1.65, 14.48], [5.852, 7.679, 15.237], [9.562, 9.841, 6.528], [0.807, 0.944, 11.918], [8.583, 8.67, 5.92], [10.708, 10.76, 16.791], [0.724, 9.969, 14.173], [3.155, 3.699, 8.083], [9.185, 4.072, 5.823], [2.728, 6.932, 10.716], [1.92, 0.136, 9.798], [10.544, 8.761, 11.986], [7.765, 7.644, 9.681], [2.905, 9.26, 7.816], [4.471, 0.224, 9.834], [5.363, 2.922, 9.788], [3.202, 9.756, 9.351], [1.441, 1.63, 7.519], [7.373, 2.01, 6.003], [2.531, 6.176, 7.533], [7.741, 3.559, 6.454], [5.068, 5.57, 7.813], [2.299, 7.861, 5.592], [6.284, 1.317, 8.274], [0.973, 9.95, 12.568], [1.278, 2.728, 9.807], [9.368, 7.881, 9.814], [2.646, 3.395, 15.416], [7.506, 8.632, 13.58], [8.574, 0.166, 7.545], [6.548, 8.115, 12.387], [7.752, 3.458, 8.11], [3.533, 8.467, 12.958], [6.827, 2.576, 9.109], [4.731, 1.65, 10.684], [7.341, 2.487, 11.797], [7.122, 0.737, 7.018], [2.515, 6.272, 5.915], [0.587, 4.054, 7.538], [2.556, 9.61, 12.374], [5.881, 1.694, 11.876], [3.406, 5.68, 9.928], [2.121, 0.061, 5.615], [1.067, 1.28, 5.95], [7.724, 5.668, 11.609], [4.037, 5.784, 5.438], [10.129, 0.573, 5.615], [3.309, 8.311, 10.084], [3.575, 5.255, 8.367], [0.416, 9.106, 7.04], [7.449, 4.114, 11.94], [7.108, 8.424, 6.619], [9.98, 1.855, 19.011], [5.492, 5.781, 6.252], [1.964, 9.177, 6.49], [7.032, 8.518, 10.866], [5.074, 8.759, 12.621], [1.657, 3.068, 8.255], [7.347, 8.009, 8.178], [1.79, 1.473, 10.719], [7.469, 6.066, 10.032], [6.373, 9.893, 6.459], [1.116, 6.775, 10.655], [3.253, 1.963, 11.265], [10.201, 7.413, 11.127], [0.985, 2.749, 5.241], [1.237, 5.369, 5.367], [7.857, 2.182, 10.292], [6.233, 7.219, 5.986], [6.572, 4.59, 5.926], [0.334, 4.105, 5.938], [9.242, 6.304, 11.896], [8.162, 9.953, 20.643], [2.996, 8.7, 22.816], [1.233, 3.767, 24.631], [4.744, 7.587, 23.102], [6.49, 6.18, 22.617], [1.25, 2.053, 20.969], [2.752, 0.729, 16.125], [8.249, 0.96, 24.568], [6.486, 0.601, 20.514], [4.74, 3.771, 24.629], [1.239, 0.958, 24.573], [4.738, 2.336, 23.104], [8.194, 4.814, 20.814], [1.244, 7.584, 23.109], [9.99, 5.959, 20.457], [8.236, 3.77, 24.627], [8.328, 7.33, 20.753], [0.621, 6.736, 18.808], [1.22, 10.084, 20.789], [4.712, 10.058, 20.79], [9.987, 4.919, 24.204], [1.115, 2.696, 17.319], [6.435, 5.91, 20.439], [2.983, 0.923, 22.619], [9.896, 0.472, 20.538], [10.001, 4.386, 19.185], [8.19, 3.352, 19.406], [2.986, 4.919, 24.204], [2.984, 0.73, 20.514], [6.488, 3.451, 22.809], [1.325, 8.647, 19.334], [4.737, 6.21, 24.57], [1.234, 2.333, 23.102], [4.751, 9.019, 24.631], [8.022, 8.494, 18.974], [1.258, 7.408, 21.016], [6.49, 4.92, 24.198], [8.244, 9.019, 24.628], [6.495, 8.703, 22.807], [4.714, 8.635, 19.301], [7.925, 8.681, 16.653], [9.988, 6.179, 22.623], [2.944, 5.955, 20.55], [10.92, 5.518, 16.502], [9.998, 10.172, 24.2], [9.998, 8.701, 22.815], [4.574, 4.773, 20.429], [1.322, 4.786, 20.801], [6.523, 4.477, 18.943], [1.249, 9.016, 24.636], [6.538, 1.993, 19.047], [4.912, 3.171, 19.148], [1.171, 3.266, 19.374], [8.24, 2.335, 23.098], [6.497, 10.169, 24.199], [8.721, 6.494, 18.211], [6.404, 9.758, 18.91], [6.492, 0.927, 22.617], [8.236, 6.212, 24.576], [8.244, 7.586, 23.103], [4.741, 0.96, 24.572], [2.986, 3.447, 22.819], [9.993, 0.926, 22.612], [2.981, 6.175, 22.621], [3.02, 2.201, 19.008], [4.758, 2.089, 20.91], [4.682, 7.309, 20.978], [6.291, 7.27, 19.001], [1.238, 6.208, 24.581], [2.996, 10.169, 24.204], [8.268, 2.005, 20.975], [9.987, 3.454, 22.81], [1.889, 6.221, 17.426], [4.44, 8.722, 17.184], [4.33, 7.775, 15.855], [8.321, 10.57, 14.82], [2.53, 4.735, 18.452], [9.952, 9.33, 19.046], [8.739, 3.542, 17.308], [5.483, 1.638, 15.632], [3.135, 7.027, 12.303], [1.476, 9.873, 15.899], [3.25, 8.56, 14.589], [8.349, 1.875, 12.888], [4.639, 2.563, 17.019], [9.612, 1.86, 17.031], [9.659, 2.216, 15.251], [8.361, 5.719, 15.687], [9.16, 5.341, 16.985], [2.953, 9.852, 19.002], [6.6, 6.49, 12.449], [8.313, 1.001, 17.27], [3.059, 7.249, 18.949], [7.001, 2.338, 15.109], [7.237, 9.262, 15.269], [2.719, 2.456, 16.669], [4.546, 1.776, 14.386], [5.934, 10.41, 15.692], [3.485, 6.306, 16.278], [1.572, 8.288, 16.954]]}, "run_times": ["melt and quench of 2 cells with the learned potential PET-MAD, 64 runs (172 atoms): 4,335 to 5,712 s each on 4 vCPUs (AMD EPYC).", "r²SCAN relaxation, 128 runs (172 atoms): 114 to 1,247 s each on 16 vCPUs (AMD EPYC, Intel Xeon).", "HSE06 single point, 4 runs (172 atoms): 740 to 2,369 s each on 16 vCPUs (AMD EPYC, Intel Xeon)."]}